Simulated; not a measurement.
{"formula": "Tl3BSe3", "space_group": "P2_1/m", "property": "point defect", "of": {"defect": "Se on Tl's site", "site": ["Tl", "4f", 0.2679, 0.5571, 0.6672]}, "method": {"name": "HSE06 supercell at one k-point, with the atoms held where r²SCAN+rVV10 left them after a search in PBEsol, and corrected for its size", "program": "VASP 6.6.1, with our DFT code for the band gap and the permittivities, and pydefect 0.10.1 for the correction"}, "notes": ["Charges from +3 to +1 were calculated, in a supercell of 56 atoms whose images lie 12.2 Å apart. There, at one mean-value k-point, away from Γ, VASP relaxed eleven defect structures with PBEsol, and then, with r²SCAN+rVV10, the best at each charge that the defect held. A relaxation stops, often at its first step in the second functional, once it is predicted to gain under 4 meV more in the first or 8 meV in the second, and that gain is counted. One that runs out of steps may have up to 50 meV left. The size correction (after Kumagai and Oba) uses a static permittivity of 22 to 32 by axis. Of two sites it is on the one that is lowest at a charge of +3, by 0.49 eV in PBEsol. Its other charges were started only there, and on another site its levels may differ.", "Only the nearest neighbours are listed, so longer bonds may be left out.", "A shallow level's depth isn't the hybrid's own, since the model takes its mass and permittivity from the study in r²SCAN.", "The remaining notes are on the crystal's structure and ground state.", "Without spin–orbit coupling, a narrow gap in r²SCAN+rVV10 of a compound of Sb, Te, Hg or Tl can be too wide as well as too narrow.", "With spin–orbit coupling a gap in r²SCAN+rVV10 is usually too narrow, so it needn't be nearer the real one than the gap without."], "caution": "Some of these results are doubtful; see the notes after them.", "values": {"host_band_gap_eV": 1.23, "stable_charges": [1, 0], "further_charges_may_be_stable": true, "transition_levels": [{"charges": "+1/0", "above_valence_band_eV": 1.23, "below_conduction_band_eV": 0.0, "kind": "shallow donor"}]}, "structure": {"cell": {"a": 5.546, "b": 10.098, "c": 6.832, "beta": 97.01}, "sites": [["Tl", "2e", 0.1921, 0.25, 0.0201], ["Tl", "4f", 0.2679, 0.5571, 0.6672], ["B", "2e", 0.6071, 0.25, 0.7389], ["Se", "2e", 0.3106, 0.25, 0.5519], ["Se", "4f", 0.2456, 0.5822, 0.1669]], "relaxed_in": "r²SCAN+rVV10", "starting_structure": "a measured one from the Crystallography Open Database"}, "ground_state": {"method": "r²SCAN+rVV10", "program": "our DFT code", "energy_above_hull_meV_per_atom": 0, "magnetic_order": "none"}, "notes_on_the_results": {"notes": ["VASP then ran HSE06 on one of the defect's structures and on the perfect cell, with the atoms held. Those are the states that were stable in r²SCAN or might become so, and the hybrid hasn't tested any other charge. The valence-band top is the perfect cell's highest level, moved by r²SCAN's step from its k-point to the true top, and the gap of 1.2 eV is HSE06's by our DFT code. These values leave out spin–orbit coupling, which narrows the ground state's gap by 0.14 eV.", "As the Fermi level rises through the gap, the defect's charge goes from +1 to 0. (+1/0) is shallow: no supercell had that charge, and a hydrogen-like model with a calculated band mass of 0.28 free-electron masses binds it by under 0.01 eV. No negative state was found to be stable in the gap.", "Counting from the valence-band top, the study from r²SCAN+rVV10's energies, in the same gap, has (+1/0) shallow, under 0.01 eV from the conduction-band bottom by a hydrogen-like model.", "At a charge of +1, it has 4 Se at 2.61 to 2.68 Å, 1 Tl at 3.01 Å and 2 B at 3.03 to 3.08 Å, where Tl had 6 Se at 3.13 to 3.51 Å, 2 B at 3.53 to 3.63 Å and 1 Tl at 3.70 Å (of which 1 Tl is now 3.99 Å away and 2 Se are now 4.71 to 4.75 Å away), and lies 1.6 Å off the site, and one Tl atom has moved 0.8 Å away from the defect's site.", "No run was made at a charge of 0, so a deeper state there isn't ruled out. No run was made at a negative charge, since the search stops where PBEsol shows no level of the defect's own for more electrons, so such a state isn't ruled out."], "on_the_method": {"known_error": "This sort of defect wasn't checked systematically, but donors' levels deeper than 0.1 eV were 0.3 eV from measured ones on average, and anion vacancies' 0.5 eV."}}, "run_times": {"this_property": ["Our DFT code, r²SCAN single point (14 atoms, 24 k-points): 13 s on 4 vCPUs (AMD EPYC).", "Our DFT code, r²SCAN single point (14 atoms, 108 k-points): 11 s on 16 vCPUs (AMD EPYC).", "Our DFT code, r²SCAN single point with band energies, 3 runs (14 atoms, 24 k-points): from 10 s (bands at 57 k-points) to 13 s (bands at 78 k-points) on 16 vCPUs (AMD EPYC), summing to 33 s.", "Our DFT code, HSE06 single point with band energies (14 atoms, 40 k-points, bands at 5 k-points): 4.2 min on 16 vCPUs (AMD EPYC).", "Our DFT code, r²SCAN single point with band energies (14 atoms, 72 k-points, bands at 4 k-points): 17 s on 4 vCPUs (AMD EPYC).", "Our DFT code, r²SCAN DFPT Γ-point phonons, permittivity and Born charges with their ground state (14 atoms, 60 k-points, further k-points of its own for the field's response): 2.7 min on 16 vCPUs (AMD EPYC).", "pydefect, finite-size charge corrections, 13 runs: 2 to 3 s each on 4 vCPUs, summing to 31 s.", "Its runs, timed or not, include those on the perfect crystal, and the semilocal search for the defect's structures."]}}